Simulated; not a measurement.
{"formula": "Mg4NiGa", "space_group": "C2/c", "property": "electric field gradients and quadrupole couplings", "method": {"name": "r²SCAN", "program": "our DFT code", "known_error": "In our tests on 74 crystals, 83 quadrupole couplings of various elements lay typically 10% from the measured ones, and within 25% four times in five, though small ones can be far off."}, "notes": ["The gradients are for atoms at rest. Vzz is the tensor's principal value of largest size. A coupling is the size of eQVzz/h, for the isotope's tabulated quadrupole moment Q (Stone, IAEA, INDC(NDS)-0833, 2021). A site's number counts its element's sites in the structure's order.", "The gradient at Ni is less sure than the known error says. In our repeats of gradients over 0.3 × 10²¹ V/m² that passed our other checks, our DFT code's and VASP's sizes differed by over a quarter at 17 of 48 sites of Ni and 12 of 44 of Ir, against 4% of all others."], "caution": "Some of these results are doubtful; see the notes after them.", "values": {"sites": {"Mg1": {"Vzz_1e21_V_per_m2": -1.47, "asymmetry": 0.25, "isotope": "25Mg", "quadrupole_coupling_size_MHz": 7.05, "highest_NQR_line_MHz": 2.09}, "Mg2": {"Vzz_1e21_V_per_m2": -1.15, "asymmetry": 0.59, "isotope": "25Mg", "quadrupole_coupling_size_MHz": 5.55, "highest_NQR_line_MHz": 1.57}, "Ni": {"Vzz_1e21_V_per_m2": -4.47, "asymmetry": 0.15, "isotope": "61Ni", "quadrupole_coupling_size_MHz": 17.5, "highest_NQR_line_MHz": 8.79}, "Ga": {"Vzz_1e21_V_per_m2": 3.42, "asymmetry": 0.56, "Vzz_axis": "at 77° to its shortest bond (to Mg)", "isotope": "69Ga", "quadrupole_coupling_size_MHz": 14.1, "highest_NQR_line_MHz": 7.42}}}, "structure": {"cell": {"a": 7.858, "b": 12.126, "c": 5.093, "beta": 111.05}, "sites": [["Mg", "8f", 0.1139, 0.1729, 0.0633], ["Mg", "8f", 0.2099, 0.4259, 0.3408], ["Ni", "4e", 0, 0.0029, 0.25], ["Ga", "4e", 0, 0.6302, 0.25]], "relaxed_in": "r²SCAN", "starting_structure": "a calculated one from the Alexandria database"}, "ground_state": {"method": "r²SCAN", "program": "our DFT code", "energy_above_hull_meV_per_atom": 71, "magnetic_order": "none"}, "notes_on_the_results": {"notes": ["By Löwdin's projections, Ga's p orbital along the axis of Vzz holds 1.20 electrons, and the two across it 1.24 each on average. These counts move charge from anions to cations, so they compare only between sites with like neighbours, and to about 0.03 electron. In our tests an imbalance of under 0.2 electron followed the gradient poorly.", "At Mg1, Mg2 and Ni, a coarser mesh of k-points may change the gradient by up to a quarter, or by 0.04 × 10²¹ V/m² where it is small."]}, "run_times": {"this_property": ["Our DFT code, r²SCAN single point with electric field gradients, 2 runs (12 atoms): 15 s (384 k-points) and 24 s (840 k-points) on 16 vCPUs (AMD EPYC).", "Our DFT code, r²SCAN single point (12 atoms, 384 k-points): 21 s on 16 vCPUs (AMD EPYC).", "Together these used 16 vCPU-minutes."]}}